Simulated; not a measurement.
{"material": "amorphous SrTiO₃ on AlGaAs₂", "family": "amorphous insulators on silicon, germanium and other cubic channels", "design": {"channel": "AlGaAs2", "host": "Sr", "guest": "Ti", "share": 0.5, "nitrogen": 0}, "what": "one periodic stack of amorphous SrTiO₃ and AlGaAs₂(001), with two interfaces", "formula": "Al24Ga24Sr26Ti26As40O90", "method": "A stack is periodic, with two abrupt interfaces on AlGaAs₂(001), and has no native oxide, interlayer, hydrogen or fixed charge. Both of the channel's faces end in Al and Ga. The insulator has just enough extra anions to take the electrons of the faces' cut bonds. The channel is an unstrained, ordered cell of eight atoms, and not a random alloy. The insulator was melted and quenched between the faces by the learned potential PET-MAD, with every mass set to 25 u, under restraints that keep the channel whole, its back bonds free of anions, the anions apart and the film unpolarised. Then r²SCAN relaxed it for up to about eight steps at one k-point, with the channel's inner planes held, and lined up the two sides by the potentials at their atoms. The insulator's edges are medians over 6 cells of the glass alone, which PET-MAD quenched and r²SCAN relaxed. They are from PBE0 with 1/ε∞ of exact exchange, in one snapshot of PET-MAD's zero-point and 300 K vibrations. The channel's edges are HSE06's at r²SCAN's lattice, with the valence edge raised as spin–orbit coupling raises r²SCAN's. The code is our DFT code, but for the channel's lattice and spin–orbit shift and the glass's ε∞, which are VASP's.", "check_against_measurements": {"summary": "This method failed its check, against internal photoemission from one group on 12 channels and photoemission from seven groups on silicon. Between channels, a change in the insulator's conduction edge over the channel's valence edge was 0.68 eV off (root mean square), where 0.5 was allowed and predicting no change gives 0.70. A change of insulator was 0.69 eV off for electrons, against 0.64, and 0.87 for holes, against 0.92. Without silica, both were about twice as far off as predicting no change. Against internal photoemission, the conduction edges of insulators other than silica lay 0.5 eV too low on silicon, on average, and 0.5 eV too high on germanium. Barriers for holes were 0.7 eV too high on average, and Al₂O₃'s and HfO₂'s on silicon 0.9 to 2.3 eV too high. Nine of the alloy channels weren't compared, SiGe among them. The channel's gap, which the barrier for electrons subtracts, is unchecked, as are the density, the permittivity and the bonds.", "properties": {}}, "caveats": ["The potential feels no long-range field, and it sets where the ions near the interface end up, and so the interface's dipole. Melting eight pairs again in r²SCAN moved their mean barriers by up to 0.7 eV, and the standard errors leave that out.", "A stack has a gap if r²SCAN gives it over 0.3 eV at its one k-point. The others are averaged in, and the mean is unsound if they are the majority.", "By our own rule, a cell is partly crystallised if its cations' strongest Bragg peak is over half a perfect crystal's. Glassy ones have 0.15 to 0.4 of it, and some lie between.", "The hybrid's gaps of these glasses can miss those of real films by about 2 eV either way. Silica's is 9.9 eV against a measured 8.9 (Afanas'ev and Stesmans, 2000)."], "this_stack": {"electron_barrier_ev": 0.809, "hole_barrier_ev": 3.204, "r2scan_gap_at_one_k_point_ev": 1.429}, "mean_of_all_stacks": {"electron_barrier_ev": 1.017, "hole_barrier_ev": 2.995, "percent_with_a_gap": 100.0}, "partly_crystallised": false, "strongest_bragg_peak_of_the_cations": 0.213, "mean_atom_of_the_channel_faces": {"bonds_to_insulator_anions": 1.938, "bonds_to_insulator_cations": 0.062, "bonds_along_the_face": 0.0, "share_with_under_four_bonds": 0.125}, "largest_force_left_ev_angstrom": 0.116, "quench_ps": 13.8, "structure_from_learned_potential": {"lattice_angstrom": [[11.347, 0.0, 0.0], [0.0, 11.347, 0.0], [0.0, 0.0, 33.405]], "sites_fractional": [["Al", 0.9619, 0.0169, 0.4372], ["Ga", 0.2673, 0.2745, 0.4229], ["Al", 0.046, 0.5303, 0.4345], ["Ga", 0.2415, 0.7411, 0.4102], ["Al", 0.4366, 0.9547, 0.4346], ["Ga", 0.7621, 0.2684, 0.4011], ["Al", 0.4581, 0.4933, 0.4317], ["Ga", 0.7672, 0.7996, 0.4345], ["As", 0.1196, 0.3817, 0.3839], ["As", 0.371, 0.1165, 0.387], ["As", 0.1058, 0.8808, 0.3811], ["As", 0.3791, 0.6154, 0.3775], ["As", 0.602, 0.3864, 0.3823], ["As", 0.8769, 0.1111, 0.3768], ["As", 0.6125, 0.8784, 0.3885], ["As", 0.8782, 0.6313, 0.3927], ["Al", 0.003, 0.2513, 0.3394], ["Ga", 0.2425, 0.9957, 0.3411], ["Al", 0.9952, 0.7461, 0.3413], ["Ga", 0.2461, 0.4956, 0.3383], ["Al", 0.493, 0.2428, 0.3407], ["Ga", 0.7374, 0.9892, 0.3397], ["Al", 0.5051, 0.7513, 0.3406], ["Ga", 0.7525, 0.5091, 0.3431], ["As", 0.1246, 0.125, 0.2972], ["As", 0.3754, 0.375, 0.2972], ["As", 0.1246, 0.625, 0.2972], ["As", 0.3754, 0.875, 0.2972], ["As", 0.6246, 0.125, 0.2972], ["As", 0.8754, 0.375, 0.2972], ["As", 0.6246, 0.625, 0.2972], ["As", 0.8754, 0.875, 0.2972], ["Al", 0.0, 0.0, 0.2548], ["Ga", 0.25, 0.25, 0.2548], ["Al", 0.0, 0.5, 0.2548], ["Ga", 0.25, 0.75, 0.2548], ["Al", 0.5, 0.0, 0.2548], ["Ga", 0.75, 0.25, 0.2548], ["Al", 0.5, 0.5, 0.2548], ["Ga", 0.75, 0.75, 0.2548], ["As", 0.1246, 0.375, 0.2123], ["As", 0.3754, 0.125, 0.2123], ["As", 0.1246, 0.875, 0.2123], ["As", 0.3754, 0.625, 0.2123], ["As", 0.6246, 0.375, 0.2123], ["As", 0.8754, 0.125, 0.2123], ["As", 0.6246, 0.875, 0.2123], ["As", 0.8754, 0.625, 0.2123], ["Al", 0.0, 0.25, 0.1698], ["Ga", 0.25, 0.0, 0.1698], ["Al", 0.0, 0.75, 0.1698], ["Ga", 0.25, 0.5, 0.1698], ["Al", 0.5, 0.25, 0.1698], ["Ga", 0.75, 0.0, 0.1698], ["Al", 0.5, 0.75, 0.1698], ["Ga", 0.75, 0.5, 0.1698], ["As", 0.1246, 0.125, 0.1274], ["As", 0.3754, 0.375, 0.1274], ["As", 0.1246, 0.625, 0.1274], ["As", 0.3754, 0.875, 0.1274], ["As", 0.6246, 0.125, 0.1274], ["As", 0.8754, 0.375, 0.1274], ["As", 0.6246, 0.625, 0.1274], ["As", 0.8754, 0.875, 0.1274], ["Al", 0.9996, 0.0022, 0.0832], ["Ga", 0.2404, 0.2557, 0.0857], ["Al", 0.0052, 0.4984, 0.0829], ["Ga", 0.2577, 0.742, 0.0837], ["Al", 0.5109, 0.9886, 0.0847], ["Ga", 0.7525, 0.2462, 0.0848], ["Al", 0.5006, 0.5017, 0.0851], ["Ga", 0.753, 0.7504, 0.083], ["As", 0.1209, 0.371, 0.0372], ["As", 0.3734, 0.1207, 0.0511], ["As", 0.125, 0.8642, 0.0426], ["As", 0.3901, 0.6238, 0.0372], ["As", 0.6251, 0.3734, 0.0461], ["As", 0.872, 0.1251, 0.0396], ["As", 0.6292, 0.8651, 0.0361], ["As", 0.8897, 0.6334, 0.0404], ["Al", 0.9572, 0.2668, 0.9916], ["Ga", 0.2682, 0.984, 0.0109], ["Al", 0.9922, 0.7745, 0.9913], ["Ga", 0.2885, 0.4679, 0.9998], ["Al", 0.4841, 0.249, 0.0089], ["Ga", 0.7714, 0.982, 0.9942], ["Al", 0.5534, 0.7007, 0.9896], ["Ga", 0.759, 0.4967, 0.0072], ["Ti", 0.9586, 0.2563, 0.6826], ["O", 0.0743, 0.6387, 0.7947], ["O", 0.178, 0.4411, 0.7674], ["O", 0.3787, 0.7348, 0.7324], ["Ti", 0.449, 0.3995, 0.5926], ["Ti", 0.1299, 0.9765, 0.5735], ["O", 0.873, 0.574, 0.8996], ["O", 0.4642, 0.5171, 0.9111], ["Sr", 0.4273, 0.0815, 0.7625], ["O", 0.9814, 0.8874, 0.756], ["Sr", 0.1456, 0.7606, 0.7347], ["O", 0.4918, 0.2032, 0.8143], ["Sr", 0.6135, 0.6635, 0.8954], ["O", 0.5579, 0.8719, 0.7734], ["O", 0.9292, 0.5515, 0.6348], ["O", 0.6923, 0.7945, 0.7121], ["O", 0.9175, 0.2116, 0.6337], ["O", 0.4825, 0.709, 0.8375], ["O", 0.8727, 0.9063, 0.4556], ["O", 0.1476, 0.6423, 0.4466], ["Sr", 0.8007, 0.8308, 0.5416], ["Ti", 0.4953, 0.8596, 0.8254], ["Sr", 0.5908, 0.4245, 0.8027], ["Sr", 0.594, 0.3622, 0.9363], ["Ti", 0.374, 0.7401, 0.6712], ["O", 0.8055, 0.7866, 0.6283], ["O", 0.0323, 0.2077, 0.9509], ["O", 0.338, 0.8349, 0.4446], ["O", 0.1134, 0.1167, 0.6029], ["O", 0.8187, 0.256, 0.7091], ["O", 0.6661, 0.1996, 0.5794], ["O", 0.5549, 0.1751, 0.9726], ["O", 0.7466, 0.5268, 0.6886], ["O", 0.0085, 0.2958, 0.7745], ["O", 0.8736, 0.0764, 0.7673], ["Ti", 0.0142, 0.2481, 0.5863], ["O", 0.3031, 0.9815, 0.9591], ["O", 0.4854, 0.1689, 0.6932], ["Sr", 0.3177, 0.5894, 0.8058], ["O", 0.1154, 0.614, 0.5852], ["Ti", 0.1136, 0.1257, 0.4947], ["O", 0.3705, 0.3064, 0.6319], ["O", 0.2707, 0.1208, 0.8662], ["O", 0.524, 0.6542, 0.6802], ["O", 0.4148, 0.017, 0.5963], ["O", 0.2445, 0.3371, 0.8873], ["Sr", 0.2761, 0.7586, 0.9352], ["O", 0.5015, 0.7731, 0.9477], ["O", 0.7741, 0.3322, 0.5089], ["O", 0.8505, 0.9885, 0.6831], ["O", 0.4937, 0.984, 0.4806], ["Ti", 0.5001, 0.8932, 0.609], ["O", 0.903, 0.5066, 0.7522], ["O", 0.4811, 0.2243, 0.8943], ["O", 0.3996, 0.4186, 0.8396], ["O", 0.1003, 0.019, 0.8152], ["O", 0.9008, 0.0918, 0.8515], ["Ti", 0.984, 0.9936, 0.716], ["O", 0.2291, 0.6752, 0.665], ["O", 0.959, 0.1628, 0.463], ["Ti", 0.3899, 0.2561, 0.8532], ["O", 0.2726, 0.3055, 0.7023], ["Sr", 0.4666, 0.1121, 0.5351], ["O", 0.3917, 0.8947, 0.6705], ["O", 0.3546, 0.3923, 0.4471], ["O", 0.0175, 0.444, 0.4793], ["Ti", 0.7257, 0.3321, 0.5618], ["O", 0.7429, 0.0254, 0.9422], ["Ti", 0.9177, 0.3107, 0.4815], ["Sr", 0.084, 0.2392, 0.844], ["Sr", 0.6776, 0.1531, 0.8551], ["O", 0.6142, 0.4438, 0.5749], ["O", 0.9047, 0.8923, 0.9805], ["Sr", 0.0269, 0.766, 0.6361], ["O", 0.9819, 0.4418, 0.8382], ["O", 0.6245, 0.9518, 0.6439], ["O", 0.1705, 0.8788, 0.8819], ["Sr", 0.7279, 0.5315, 0.4756], ["Ti", 0.9715, 0.5221, 0.584], ["O", 0.8767, 0.3696, 0.5803], ["Ti", 0.1673, 0.2866, 0.7461], ["Ti", 0.0281, 0.4871, 0.7868], ["O", 0.346, 0.924, 0.8129], ["O", 0.3008, 0.7003, 0.533], ["O", 0.571, 0.9411, 0.8627], ["O", 0.2102, 0.2329, 0.475], ["Ti", 0.9102, 0.5345, 0.6957], ["O", 0.8978, 0.8467, 0.8319], ["O", 0.8629, 0.388, 0.9807], ["Ti", 0.8576, 0.2345, 0.7643], ["Sr", 0.6876, 0.1589, 0.6524], ["Sr", 0.9425, 0.0207, 0.9221], ["O", 0.5958, 0.6088, 0.7543], ["O", 0.7451, 0.5733, 0.828], ["Ti", 0.2725, 0.688, 0.5837], ["Sr", 0.8266, 0.7163, 0.7738], ["Sr", 0.1542, 0.8178, 0.4924], ["O", 0.7142, 0.74, 0.4828], ["O", 0.0956, 0.9243, 0.6872], ["Sr", 0.5295, 0.9977, 0.9362], ["O", 0.9662, 0.6764, 0.7023], ["O", 0.7211, 0.368, 0.8767], ["Sr", 0.0346, 0.7071, 0.8672], ["Sr", 0.0217, 0.5054, 0.9464], ["O", 0.5241, 0.5629, 0.4705], ["O", 0.0627, 0.7136, 0.9509], ["O", 0.0132, 0.2172, 0.5323], ["Ti", 0.5455, 0.7478, 0.7365], ["O", 0.8445, 0.3594, 0.4364], ["O", 0.4099, 0.3217, 0.5494], ["O", 0.2003, 0.8453, 0.5951], ["O", 0.208, 0.0316, 0.5292], ["Sr", 0.2844, 0.0763, 0.6522], ["O", 0.2401, 0.5151, 0.949], ["O", 0.9996, 0.9129, 0.5551], ["O", 0.7475, 0.2787, 0.7963], ["O", 0.1009, 0.0009, 0.461], ["O", 0.653, 0.5869, 0.9754], ["O", 0.2446, 0.2012, 0.7789], ["Ti", 0.3152, 0.4856, 0.8972], ["Sr", 0.203, 0.4597, 0.6468], ["O", 0.5856, 0.8527, 0.5658], ["Ti", 0.8269, 0.478, 0.8601], ["O", 0.2399, 0.6088, 0.8736], ["Sr", 0.2579, 0.4343, 0.5129], ["Ti", 0.587, 0.5145, 0.7003], ["O", 0.3461, 0.5234, 0.5913], ["Sr", 0.4989, 0.7641, 0.4995], ["O", 0.0227, 0.4025, 0.6881], ["Ti", 0.9408, 0.9853, 0.8121], ["Ti", 0.4334, 0.313, 0.686], ["Ti", 0.2266, 0.9788, 0.8459], ["Sr", 0.261, 0.1987, 0.9418], ["O", 0.5004, 0.4049, 0.7296], ["O", 0.0991, 0.3781, 0.5891], ["O", 0.5481, 0.4186, 0.6559], ["O", 0.4132, 0.7433, 0.6129], ["O", 0.0592, 0.1577, 0.7106], ["O", 0.3826, 0.3421, 0.985], ["Sr", 0.7084, 0.598, 0.6168], ["O", 0.8654, 0.6092, 0.5581], ["Ti", 0.7448, 0.8728, 0.6678]]}, "structure_after_r2scan": {"lattice_angstrom": [[11.347, 0.0, 0.0], [0.0, 11.347, 0.0], [0.0, 0.0, 33.405]], "sites_fractional": [["Al", 0.9616, 0.021, 0.4384], ["Ga", 0.2677, 0.2744, 0.4222], ["Al", 0.0505, 0.5359, 0.4352], ["Ga", 0.2439, 0.7432, 0.4108], ["Al", 0.4407, 0.9586, 0.4327], ["Ga", 0.764, 0.2692, 0.4023], ["Al", 0.4574, 0.4962, 0.4284], ["Ga", 0.7731, 0.7968, 0.4312], ["As", 0.1193, 0.3834, 0.3848], ["As", 0.3698, 0.118, 0.386], ["As", 0.1066, 0.883, 0.3826], ["As", 0.3771, 0.6193, 0.3761], ["As", 0.6052, 0.3875, 0.3824], ["As", 0.8773, 0.1133, 0.3775], ["As", 0.6143, 0.8792, 0.388], ["As", 0.883, 0.6341, 0.392], ["Al", 0.0036, 0.253, 0.3397], ["Ga", 0.2425, 0.9959, 0.3408], ["Al", 0.9985, 0.7493, 0.3408], ["Ga", 0.2451, 0.4946, 0.338], ["Al", 0.4931, 0.2432, 0.3405], ["Ga", 0.7388, 0.9914, 0.3394], ["Al", 0.5061, 0.7534, 0.3399], ["Ga", 0.7553, 0.51, 0.3426], ["As", 0.1246, 0.125, 0.2972], ["As", 0.3754, 0.375, 0.2972], ["As", 0.1246, 0.625, 0.2972], ["As", 0.3754, 0.875, 0.2972], ["As", 0.6246, 0.125, 0.2972], ["As", 0.8754, 0.375, 0.2972], ["As", 0.6246, 0.625, 0.2972], ["As", 0.8754, 0.875, 0.2972], ["Al", 0.0, 0.0, 0.2548], ["Ga", 0.25, 0.25, 0.2548], ["Al", 0.0, 0.5, 0.2548], ["Ga", 0.25, 0.75, 0.2548], ["Al", 0.5, 0.0, 0.2548], ["Ga", 0.75, 0.25, 0.2548], ["Al", 0.5, 0.5, 0.2548], ["Ga", 0.75, 0.75, 0.2548], ["As", 0.1246, 0.375, 0.2123], ["As", 0.3754, 0.125, 0.2123], ["As", 0.1246, 0.875, 0.2123], ["As", 0.3754, 0.625, 0.2123], ["As", 0.6246, 0.375, 0.2123], ["As", 0.8754, 0.125, 0.2123], ["As", 0.6246, 0.875, 0.2123], ["As", 0.8754, 0.625, 0.2123], ["Al", 0.0, 0.25, 0.1698], ["Ga", 0.25, 0.0, 0.1698], ["Al", 0.0, 0.75, 0.1698], ["Ga", 0.25, 0.5, 0.1698], ["Al", 0.5, 0.25, 0.1698], ["Ga", 0.75, 0.0, 0.1698], ["Al", 0.5, 0.75, 0.1698], ["Ga", 0.75, 0.5, 0.1698], ["As", 0.1246, 0.125, 0.1274], ["As", 0.3754, 0.375, 0.1274], ["As", 0.1246, 0.625, 0.1274], ["As", 0.3754, 0.875, 0.1274], ["As", 0.6246, 0.125, 0.1274], ["As", 0.8754, 0.375, 0.1274], ["As", 0.6246, 0.625, 0.1274], ["As", 0.8754, 0.875, 0.1274], ["Al", 0.0004, 0.0025, 0.0833], ["Ga", 0.2392, 0.2571, 0.086], ["Al", 0.0027, 0.5006, 0.0829], ["Ga", 0.2571, 0.7443, 0.0841], ["Al", 0.5098, 0.989, 0.0846], ["Ga", 0.7529, 0.246, 0.085], ["Al", 0.5013, 0.5001, 0.0844], ["Ga", 0.7521, 0.7511, 0.0833], ["As", 0.1183, 0.3726, 0.0377], ["As", 0.3735, 0.1241, 0.0516], ["As", 0.1251, 0.8663, 0.0424], ["As", 0.3885, 0.6274, 0.0383], ["As", 0.6252, 0.3693, 0.0446], ["As", 0.8767, 0.1287, 0.04], ["As", 0.6275, 0.8653, 0.0363], ["As", 0.888, 0.6362, 0.0402], ["Al", 0.96, 0.2726, 0.9912], ["Ga", 0.2666, 0.9906, 0.0106], ["Al", 0.9905, 0.7789, 0.9912], ["Ga", 0.2817, 0.4756, 0.0015], ["Al", 0.4759, 0.2539, 0.0073], ["Ga", 0.7735, 0.9846, 0.9971], ["Al", 0.5496, 0.6992, 0.9901], ["Ga", 0.7576, 0.4983, 0.0068], ["Ti", 0.9712, 0.2757, 0.6833], ["O", 0.0653, 0.6574, 0.7957], ["O", 0.1784, 0.4634, 0.7683], ["O", 0.382, 0.746, 0.736], ["Ti", 0.4603, 0.4241, 0.5948], ["Ti", 0.132, 0.9951, 0.5743], ["O", 0.8667, 0.5872, 0.9009], ["O", 0.4586, 0.5232, 0.9076], ["Sr", 0.4202, 0.0835, 0.7566], ["O", 0.9769, 0.9076, 0.7583], ["Sr", 0.147, 0.7865, 0.7381], ["O", 0.4928, 0.2076, 0.8082], ["Sr", 0.609, 0.6685, 0.8946], ["O", 0.5521, 0.8977, 0.775], ["O", 0.9416, 0.5707, 0.6362], ["O", 0.7016, 0.8199, 0.7195], ["O", 0.9333, 0.2296, 0.6338], ["O", 0.4839, 0.7247, 0.8361], ["O", 0.8699, 0.9091, 0.4559], ["O", 0.1561, 0.6442, 0.4489], ["Sr", 0.8195, 0.8402, 0.5307], ["Ti", 0.4878, 0.8773, 0.8261], ["Sr", 0.5938, 0.443, 0.8005], ["Sr", 0.5861, 0.372, 0.9349], ["Ti", 0.3761, 0.778, 0.6766], ["O", 0.8184, 0.8027, 0.6384], ["O", 0.0291, 0.2184, 0.9487], ["O", 0.343, 0.8386, 0.4438], ["O", 0.1293, 0.1384, 0.6023], ["O", 0.83, 0.281, 0.7089], ["O", 0.6928, 0.2236, 0.5869], ["O", 0.5162, 0.1815, 0.9652], ["O", 0.751, 0.5499, 0.6864], ["O", 0.0159, 0.3136, 0.7774], ["O", 0.8731, 0.0997, 0.7688], ["Ti", 0.0265, 0.2693, 0.5872], ["O", 0.3046, 0.982, 0.9592], ["O", 0.4969, 0.1923, 0.6906], ["Sr", 0.3145, 0.6078, 0.8074], ["O", 0.1328, 0.636, 0.5886], ["Ti", 0.1122, 0.1347, 0.4948], ["O", 0.3802, 0.3251, 0.6318], ["O", 0.2713, 0.1329, 0.8649], ["O", 0.5339, 0.6958, 0.6836], ["O", 0.445, 0.0269, 0.587], ["O", 0.242, 0.3532, 0.8856], ["Sr", 0.2709, 0.7684, 0.9362], ["O", 0.4984, 0.7712, 0.948], ["O", 0.7773, 0.3439, 0.5109], ["O", 0.8427, 0.0174, 0.6864], ["O", 0.4908, 0.9922, 0.4797], ["Ti", 0.5289, 0.9032, 0.6024], ["O", 0.9034, 0.5162, 0.7525], ["O", 0.4805, 0.2501, 0.8862], ["O", 0.3975, 0.4278, 0.8302], ["O", 0.0947, 0.0385, 0.8164], ["O", 0.8938, 0.1087, 0.8527], ["Ti", 0.9802, 0.0152, 0.7186], ["O", 0.2384, 0.7029, 0.6664], ["O", 0.9598, 0.1675, 0.4647], ["Ti", 0.3877, 0.2709, 0.8443], ["O", 0.285, 0.3299, 0.7049], ["Sr", 0.417, 0.1373, 0.5238], ["O", 0.3668, 0.9314, 0.6852], ["O", 0.3595, 0.391, 0.4444], ["O", 0.0149, 0.4524, 0.4791], ["Ti", 0.7389, 0.3526, 0.565], ["O", 0.7379, 0.0374, 0.9468], ["Ti", 0.9195, 0.3198, 0.4833], ["Sr", 0.079, 0.2528, 0.8486], ["Sr", 0.6677, 0.1692, 0.8522], ["O", 0.6258, 0.4644, 0.5774], ["O", 0.9017, 0.8951, 0.9799], ["Sr", 0.034, 0.784, 0.6389], ["O", 0.9812, 0.4583, 0.8398], ["O", 0.6236, 0.9595, 0.6452], ["O", 0.168, 0.8932, 0.8826], ["Sr", 0.7147, 0.5245, 0.4711], ["Ti", 0.9857, 0.5425, 0.5858], ["O", 0.8914, 0.3946, 0.5806], ["Ti", 0.1732, 0.3078, 0.7487], ["Ti", 0.0276, 0.5031, 0.7884], ["O", 0.3346, 0.9302, 0.8118], ["O", 0.3152, 0.7195, 0.5359], ["O", 0.56, 0.9577, 0.8643], ["O", 0.224, 0.2263, 0.4752], ["Ti", 0.9166, 0.5499, 0.6967], ["O", 0.8942, 0.8638, 0.8337], ["O", 0.8634, 0.3924, 0.981], ["Ti", 0.8641, 0.258, 0.7648], ["Sr", 0.7016, 0.1719, 0.6561], ["Sr", 0.9343, 0.0357, 0.9231], ["O", 0.6043, 0.6268, 0.755], ["O", 0.7457, 0.5895, 0.8285], ["Ti", 0.284, 0.7108, 0.5874], ["Sr", 0.8335, 0.7299, 0.776], ["Sr", 0.1714, 0.8299, 0.4933], ["O", 0.7161, 0.7322, 0.4784], ["O", 0.0822, 0.9392, 0.6889], ["Sr", 0.5336, 0.9893, 0.9386], ["O", 0.9789, 0.6873, 0.7051], ["O", 0.7189, 0.3827, 0.8768], ["Sr", 0.0292, 0.7229, 0.8697], ["Sr", 0.0176, 0.5109, 0.9461], ["O", 0.5036, 0.5645, 0.4718], ["O", 0.0591, 0.7194, 0.9501], ["O", 0.0209, 0.235, 0.5325], ["Ti", 0.5488, 0.7661, 0.7401], ["O", 0.8436, 0.3616, 0.4375], ["O", 0.4212, 0.3505, 0.55], ["O", 0.2066, 0.8692, 0.5963], ["O", 0.2131, 0.0417, 0.5294], ["Sr", 0.3222, 0.1039, 0.6434], ["O", 0.2359, 0.5274, 0.9505], ["O", 0.0026, 0.9347, 0.5545], ["O", 0.7541, 0.3025, 0.7966], ["O", 0.0987, 0.0048, 0.4629], ["O", 0.6478, 0.5851, 0.9755], ["O", 0.251, 0.2251, 0.7823], ["Ti", 0.3047, 0.4979, 0.8995], ["Sr", 0.2143, 0.4851, 0.6495], ["O", 0.6182, 0.8328, 0.5651], ["Ti", 0.8248, 0.4923, 0.8608], ["O", 0.2328, 0.6215, 0.8745], ["Sr", 0.3063, 0.486, 0.509], ["Ti", 0.5939, 0.545, 0.6995], ["O", 0.3626, 0.5529, 0.594], ["Sr", 0.5096, 0.775, 0.4981], ["O", 0.0342, 0.4218, 0.6894], ["Ti", 0.9353, 0.0033, 0.8138], ["Ti", 0.4421, 0.3376, 0.687], ["Ti", 0.2216, 0.9926, 0.846], ["Sr", 0.2925, 0.2016, 0.9369], ["O", 0.5216, 0.4235, 0.7281], ["O", 0.1109, 0.3982, 0.5927], ["O", 0.5365, 0.4628, 0.6549], ["O", 0.421, 0.7838, 0.6176], ["O", 0.064, 0.1768, 0.7136], ["O", 0.3791, 0.3558, 0.9858], ["Sr", 0.7193, 0.6315, 0.6139], ["O", 0.8855, 0.6373, 0.5604], ["Ti", 0.7466, 0.8913, 0.6736]]}, "definitions": "The barrier for holes is the channel's valence edge less the insulator's, and that for electrons is the insulator's conduction edge less the channel's. By our own rule, the glass's valence edge passes over one filled level for every 20 anions, which in oxides usually puts it 0.2 to 0.7 eV under the highest, and with nitrogen can put it further. Its conduction edge passes over up to as many empty levels that are spread over fewer than ten atoms.", "run_times": ["r²SCAN and HSE06 on the channel's crystal in our DFT code (8 atoms): 41 s on 16 vCPUs (AMD EPYC).", "melt, quench and vibrations of the glass with PET-MAD, 6 runs (105 atoms): 3,037 to 3,179 s each on 4 vCPUs (AMD EPYC).", "r²SCAN relaxation of the glass in our DFT code, 6 runs (105 atoms): 158 to 1,038 s each on 16 vCPUs (AMD EPYC, Intel Xeon).", "levels of the glass in our DFT code, once with HSE06 and twice with dielectric-dependent PBE0, 6 runs (105 atoms): 430 to 1,844 s each on 16 vCPUs (AMD EPYC, Intel Xeon).", "melt and quench of the insulator on the channel with PET-MAD, 10 runs (230 atoms): 1,065 to 1,480 s each on 16 vCPUs (AMD EPYC).", "r²SCAN relaxation of the stack in our DFT code, 10 runs (230 atoms): 294 to 500 s each on 16 vCPUs (AMD EPYC, Intel Xeon)."]}